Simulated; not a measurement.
{"formula": "NaNpMo2O8", "space_group": "I-4", "property": "effective masses", "method": {"name": "r²SCAN without spin–orbit coupling or phonons, as the bare bands' conductivity masses, averaged over each edge's carriers at 300 K", "program": "The DFT code and BoltzTraP2 26.3.1"}, "notes": ["A carrier's mass is the harmonic mean over directions.", "The distance to the next band is the least at one k-point, among the states within 0.1 eV of the edge.", "The masses are averaged over magnetic domains.", "The moments are held in their order, which a real crystal may have lost at 300 K. Another order, even of nearly the same energy, can halve or double a heavy mass.", "Values are capped at 50 mₑ. A heavier mass is only rough, and the interpolation's noise can make it far too light.", "In reality an actinide's 5f bands are much changed by spin–orbit coupling and by correlation, which are left out, so the figures for any edge that is made of them are only a rough guide.", "The remaining notes are on the crystal's structure and ground state.", "A partly filled 5f shell has several states in r²SCAN, and a calculation can end in one that is up to 0.1 eV per atom above the lowest, with another gap and another ranking of the magnetic orders.", "The ground state's moments on neptunium are the spins alone, without the orbital moments that spin–orbit coupling brings. The real moments on neptunium, and their order, may be quite different, or they may vanish.", "r²SCAN puts the filled 5f levels of neptunium too high and the empty ones too low, so the real gap may be much wider than r²SCAN's, as it was by 1.5 to 2 eV in our tests of three dioxides.", "With spin–orbit coupling a gap in r²SCAN is usually too narrow, so it needn't be nearer the real one than the gap without.", "r²SCAN can choose the wrong magnetic order, or give one to a crystal that really has none."], "caution": "Some of these results are doubtful; see the notes after them.", "structure": {"cell": {"a": 5.28, "c": 11.451}, "sites": [["Na", "2a", 0, 0, 0], ["Np", "2c", 0, 0.5, 0.25], ["Mo", "2b", 0, 0, 0.5], ["Mo", "2d", 0, 0.5, 0.75], ["O", "8g", 0.1446, 0.2384, 0.4126], ["O", "8g", 0.155, 0.7412, 0.832]], "relaxed_in": "r²SCAN", "starting_structure": "a calculated one from the Open Quantum Materials Database"}, "values": {"electron_mass_mₑ": 2.1, "electron_masses_by_direction_mₑ": {"in the ab plane": 1.4, "along c": "over 50"}, "electron_density_of_states_mass_mₑ": 4.3, "effective_density_of_conduction_states_at_300_K_per_cm3": 2.3e+20, "distance_to_the_next_conduction_band_of_its_spin_eV": 0.15, "hole_mass_mₑ": 7.9, "hole_masses_by_direction_mₑ": {"in the ab plane": 7.5, "along c": 8.9}, "hole_density_of_states_mass_mₑ": 7.3, "effective_density_of_valence_states_at_300_K_per_cm3": 5e+20, "distance_to_the_next_valence_band_of_its_spin_eV": 0.03}, "ground_state": {"method": "r²SCAN", "program": "dft", "energy_above_hull_meV_per_atom": 0, "magnetic_order": "antiferromagnetic"}, "notes_on_the_results": {"notes": ["Electrons: 1.43 mₑ in the ab plane and 380 along c, with a harmonic mean of 2.14. Their density-of-states mass, with all bands and valleys, is 4.34 mₑ. At the edge's own wavevector, the next band of its spin lies 0.20 eV higher. Among the states within 0.1 eV of the edge, that vertical distance falls to about 0.15 eV.", "The gap of these bands, 0.74 eV, is well under HSE06's, 1.69, so their edges may be other states than the real ones, or have other shapes.", "The magnetic cell is twice as large as the crystal's primitive cell. That folds the bands, so the next band can be the same one, brought from another wavevector.", "The remaining notes are on the crystal's structure and ground state.", "In its magnetic order, a distortion strains the crystal by up to 0.4% and shifts atoms by up to 0.02 Å, which is averaged out in the structure that is given."], "on_the_method": {"known_error": "We have no test on magnets or on bands as narrow as its holes', whose masses depend strongly on the functional, and whose real carriers often hop as small polarons."}}, "run_times": {"this_property": ["r²SCAN single point with band energies, 6 runs (24 atoms, 128 k-points, spin-polarised): from 87 s (bands at 1 k-point) to 7.2 min (bands at 320 k-points) on 16 vCPUs (Intel Xeon), summing to 25 min.", "BoltzTraP2, band interpolation and Boltzmann transport (24 atoms, 16 bands, 459 irreducible k-points): 8 s on 4 vCPUs (AMD EPYC).", "Together these used 6.7 vCPU-hours."]}}